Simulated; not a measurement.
{"formula": "NiIr2Zn", "space_group": "Cm", "property": "relaxed structure and formation energy", "method": {"name": "r²SCAN", "program": "dft", "known_error": "On alloys and other crystals with few anions or none in our tests, it missed measured formation enthalpies by 0.05 eV per atom and volumes by 1.5% on average. Its competing phases and elements may have used any of our builds. Put on one zero, their energies agreed within 0.13 meV per atom in nine of ten, but about one magnetic run in fifty ended in another state."}, "notes": ["A learned potential took the relaxation's first steps, and DFT finished it. No distortion of lower symmetry was looked for, except any that an order of spins or orbitals brings, so the crystal may be unstable against one.", "The values with spin–orbit coupling rest on a further run, with no atom moved. All the others leave it out.", "The hull is built from a list of measured and predicted phases of these elements, in the same method. Most of those were relaxed by a learned potential and then loosely by DFT, which in a few left the potential's cell as it was.", "In our tests the cohesive energies of 22 transition metals missed by 0.4 eV per atom on average, and a compound carries its elements' errors in proportion.", "The states at the Fermi level are averaged over about 0.1 eV.", "A label such as Ir1 counts that element's sites, in the structure's order.", "The formation energy is relative to ferromagnetic fcc Ni, fcc Ir and hcp Zn."], "structure": {"cell": {"a": 8.796, "b": 2.724, "c": 4.471, "beta": 100.41}, "sites": [["Ni", "2a", 0, 0, 0], ["Ir", "2a", 0.2534, 0, 0.7219], ["Ir", "2a", 0.5068, 0, 0.5096], ["Zn", "2a", 0.7511, 0, 0.2146]], "relaxed_in": "r²SCAN", "before_relaxation": {"source": "a calculated one from the Alexandria database", "space_group": "Cm", "cell": {"a": 8.872, "b": 2.747, "c": 4.533, "beta": 100.09}, "sites": [["Ni", "2a", 0, 0, 0], ["Ir", "2a", 0.2534, 0, 0.7222], ["Ir", "2a", 0.5078, 0, 0.5105], ["Zn", "2a", 0.752, 0, 0.2155]]}}, "values": {"formation_energy_eV_per_atom": -0.089, "energy_above_hull_meV_per_atom": 44, "cohesive_energy_eV_per_atom": 5.18, "band_gap_eV": 0.0, "states_at_fermi_level_per_eV_per_atom": 0.62, "unenhanced_sommerfeld_coefficient_mJ_per_K2_per_mol_of_atoms": 1.47, "density_g_per_cm3": 16.03, "volume_Å3_per_atom": 13.17, "magnetic_order": "none", "formation_energy_with_spin_orbit_eV_per_atom": -0.092, "band_gap_with_spin_orbit_eV": 0.0, "states_at_fermi_level_with_spin_orbit_per_eV_per_atom": 0.65, "dimensions_of_bonding": 3, "is_polar": true, "nearest_neighbours_Å": {"Ni–Zn": 2.54, "Ir–Ir": 2.58}, "neighbours": {"Ni": "3 Zn (1 at 2.54 and 2 at 2.62 Å), 7 Ir at 2.59 to 2.74 Å and 2 Ni at 2.72 Å [cuboctahedron]", "Ir1": "5 Ir (1 at 2.58, 2 at 2.59 and 2 at 2.72 Å), 4 Zn (2 at 2.59 and 2 at 2.64 Å) and 3 Ni (2 at 2.67 and 1 at 2.74 Å) [cuboctahedron]", "Ir2": "5 Ir (1 at 2.58, 2 at 2.59 and 2 at 2.72 Å), 4 Ni (2 at 2.59 and 2 at 2.65 Å) and 3 Zn (1 at 2.72 and 2 at 2.75 Å) [cuboctahedron]", "Zn": "3 Ni (1 at 2.54 and 2 at 2.62 Å), 7 Ir at 2.59 to 2.75 Å and 2 Zn at 2.72 Å [cuboctahedron]"}, "lowest_mixture_of_other_formulas": [{"formula": "NiIrZn2", "space_group": "P4/mmm", "share_of_atoms": 0.5, "formation_energy_eV_per_atom": -0.256, "structure_is_from": "Alexandria"}, {"formula": "NiIr", "space_group": "I4_1/amd", "share_of_atoms": 0.25, "formation_energy_eV_per_atom": -0.021, "structure_is_from": "Alexandria"}, {"formula": "Ir", "share_of_atoms": 0.25}], "energy_above_that_mixture_meV_per_atom": 44}, "notes_on_the_results": {"notes": ["Another structure of this formula, one built by analogy with a form of MnIr₂Zn, in space group Fm-3m, lies 56 meV per atom above the crystal.", "No lower state came from starting with parallel or opposed spins."]}, "run_times": {"relaxation_and_ground_state": ["The learned potential PET-OMat, first guess at the structure, which DFT may not use (4 atoms): 8 s on 4 vCPUs (AMD EPYC).", "r²SCAN single point, 8 runs: from 13 s (4 atoms, 648 k-points, light settings) to 57 s (8 atoms, 324 k-points, spin-polarised, light settings) on 4 vCPUs (Intel Xeon), summing to 3.5 min.", "r²SCAN single point, 2 runs (8 atoms, 320 k-points, spin-polarised, light settings): 25 to 28 s each on 16 vCPUs (Intel Xeon).", "r²SCAN relaxation, 2 runs (4 atoms, 5 steps): 20 s (756 k-points) and 40 s (4,320 k-points) on 16 vCPUs (Intel Xeon).", "r²SCAN single point with band energies (4 atoms, 960 k-points, bands at 1,133 k-points): 23 s on 16 vCPUs (Intel Xeon).", "r²SCAN single point with density of states (4 atoms, 3,185 k-points): 25 s on 16 vCPUs (Intel Xeon).", "r²SCAN+SOC single point with density of states (4 atoms, 3,185 k-points): 62 s on 16 vCPUs (Intel Xeon).", "Together these used 74 vCPU-minutes."]}}